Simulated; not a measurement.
{"step": "TiF4* → TiF3* + F*", "covered_by": "Al*, 24 in the cell, or 17.5 a nm²", "face": "γ-TiAl(110)", "about": "Part of a network of reactions for the thermal atomic layer deposition of TiAl on itself. The slab was cut from the crystal at rev-vdW-DF2's lattice (a = 2.808, c = 4.064 Å), and is 8.4 Å thick, with its lowest 57% of atoms held and Al outermost. Its indices are those of the usual four-atom cell, whose a is √2 times that one. In rev-vdW-DF2 it had the lowest surface energy, by only 1 to 3%, of 8 endings of 5 low-index faces that aren't polar, each in its smallest cell, at chemical potentials midway between those of the film's equilibria with its two neighbouring solids. In rev-vdW-DF2's tests of this slab with Cl, CO and an adatom, a finer k-mesh than the energies' moved an energy of adsorption by up to 0.02 eV (1.3%), a wider cell (where the site was the same) by 0.02 eV (1.4%), and more held layers by 0.09 eV (6.0%), where the percentages are of those energies' mean size. The film is taken to be this form of the crystal, though it may grow in another, or be amorphous. The clean slab has no moment in rev-vdW-DF2, but r²SCAN+rVV10 has a magnetic state that is 5 meV an atom lower, which isn't used.", "method": "Plane-wave PAW DFT in our DFT code. rev-vdW-DF2 made the structures and vibrations, from starts that learned potentials proposed, and r²SCAN+rVV10, optB88-vdW and RPBE are single points on those structures. optB88-vdW is close kin to rev-vdW-DF2, so their agreement shows little. RPBE has no dispersion, so it binds large fragments too weakly, to the slab and to each other. A star marks what is adsorbed. Energies are electronic, with no zero-point energy unless they say so. PET-MAD ran with D3 dispersion. The slab is Al48Ti36, with its lowest 48 atoms held, in a cell of 1.37 nm² by 27.5 Å, with a dipole correction. Its k-mesh is 2×2 shifted for structures and 3×3 for energies, which are extrapolated from a Gaussian smearing of 0.2 eV. Each energy had a search for lower electronic states. rev-vdW-DF2's also tested for a magnet, and the other methods have spin only where it found one. In a bond or a structure the slab's atoms are marked (s) and the layer's (l), and z is from the slab's highest atom under the layer alone. Atoms count as bonded within 1.22 times the sum of their covalent radii plus 0.1 Å, and hollows of different stacking aren't told apart. Wavenumbers are with the slab held still, so by the reduced mass the stretch of a bond to one of its atoms is too low, by up to about half where that atom is much the lighter. The layer is held still too, so the stretch of a heavy atom's bond to one of its light atoms can be several times too low. The layer serves as the surface. Its atoms stay near their places in the lowest arrangement found in which all touch the slab, and none of the slab's moves by over about 1.8 Å. Each energy is taken against that layer alone. Whatever the equation names is added to the whole layer. Whether such a layer would form, or last at a process's temperature, isn't tested here. Each reactant and product is at its lowest found, in a cell of its own with the whole layer.", "the_layer_alone_in_rev-vdW-DF2": {"copies_by_their_bonds": {"Al to 4 Al and 1 Ti": 12, "Al to 1 Al": 12}, "contacts_of_bonding_length_between_copies": {"Al–Al": 72}}, "search": "The learned potential PET-MAD began 18 scans and 40 guesses with the bonds half made, and refined the lowest. DFT tried 3 of its lowest paths, and a lower one may exist. Moves between sites are taken to be faster than the step.", "known_errors": ["Against 15 barriers of small molecules on Ru, Rh, Ir and NiAl, derived from measurements (three are those of functionals that match molecular beams, one of them RPBE), the mean absolute error was 0.41 eV (46% of the mean size) in rev-vdW-DF2, 0.50 (55%) in r²SCAN+rVV10, 0.35 (39%) in optB88-vdW and 0.16 (18%) in RPBE. On average rev-vdW-DF2 put the 7 from the gas 0.56 eV (77%) too low, the 5 splittings on the surface 0.29 eV (31%) too low and the 3 recombinations 0.28 eV (22%) too high. In rev-vdW-DF2, 29 differences between them of over 0.2 eV (0.87 on average) were 58% off, and 86% had the right sign. So rev-vdW-DF2 missed our pass mark (0.2 eV and 25%, with differences under 50% off and 85% right in sign). RPBE met it. Trends between faces are barely tested. No measured case had a halogen, a precursor or a large ligand, or was on Mo or a silicide.", "In all 26 whole reactions that were checked against tabulated enthalpies (of metal halides, carbonyls and RuO₄), all four methods put the way from the gaseous precursor to the film too far uphill, by a mean 1.6 to 1.9 eV a molecule (47% to 57% of the mean size). Their spread doesn't show this error, and how it's shared among the steps is unknown.", "That check is of clean faces. Among spectators only two values were checked, water's binding among O on Ru and CO's barrier to burning among O on Rh (with 0.44 of a layer, against the measured 0.5), and the mean absolute error was 0.18 eV (20% of the mean size) in rev-vdW-DF2, 0.33 (37%) in r²SCAN+rVV10, 0.18 (21%) in optB88-vdW and 0.27 (30%) in RPBE. These are too few for a pass.", "A lower arrangement may exist. A fragment that is no step's reactant has seldom had such a start.", "Of 161 random states and tops on covered faces, a search twice as long from another seed found one lower by over 0.1 eV for 29 (18%), by 1.12 eV at most, and only a higher one for 25. It found one for 1 of the 2 that had none.", "In 14 random cases with no spin in the narrower cells, VASP's r²SCAN+rVV10 gave the saddles' heights over their two ends within 0.008 eV of this program's on average (1.0% of their mean size), and 0.04 eV at worst."], "outcome": "The top is a saddle that was converged on DFT's forces, with a negative curvature along its mode. DFT relaxations from its two sides gave the structures before and after it. Those could stop at 0.05 eV/Å, so either may be a shelf and no true minimum.", "top_above_the_reactants_eV": {"covered": {"rev-vdW-DF2": 0.73, "r²SCAN+rVV10": 0.92, "optB88-vdW": 0.72, "RPBE": 0.54, "range": "0.38 eV, 52% of their mean size (0.20 eV without RPBE)"}, "clean": {"rev-vdW-DF2": 1.06, "r²SCAN+rVV10": 1.24, "optB88-vdW": 1.08, "RPBE": 1.0}}, "top_above_the_free_molecule_eV": {"covered": {"rev-vdW-DF2": -0.88, "r²SCAN+rVV10": -1.16, "optB88-vdW": -1.03, "RPBE": 0.05, "range": "1.21 eV, 155% of their mean size (0.28 eV without RPBE)", "signs": "differ, but only by RPBE's"}, "clean": {"rev-vdW-DF2": -1.44, "r²SCAN+rVV10": -1.65, "optB88-vdW": -1.58, "RPBE": -0.49}}, "rise_of_the_top_from_the_clean_face_eV": {"rev-vdW-DF2": 0.56, "r²SCAN+rVV10": 0.49, "optB88-vdW": 0.55, "RPBE": 0.54, "range": "0.07 eV, 13% of their mean size (0.07 eV without RPBE)", "signs": "agree"}, "rates": {"about": "By transition-state theory, at kT/h over the highest in free energy of the top and the two sides, with no tunnelling, diffusion or count of equivalent paths. Where two fragments meet, a constant is per site, and is to be multiplied by both coverages. The adsorbate's atoms vibrate harmonically on a rigid slab, with imaginary modes and those under 50 cm⁻¹ raised to that, which understates the entropy of what is loosely bound. They leave out the layer's own vibrations and the entropy of its arrangements. The products apart have no energy here, so no rise to them is counted.", "°C": [200, 300, 400], "forward": {"rev-vdW-DF2_zero_point_change_to_the_top_eV": -0.02, "rev-vdW-DF2_prefactor_over_the_top_at_300_°C_per_s": "3.0e+13", "log10_rate_constant_per_s": {"rev-vdW-DF2": [6.0, 7.3, 8.3], "r²SCAN+rVV10": [3.9, 5.6, 6.8], "optB88-vdW": [6.0, 7.3, 8.3], "RPBE": [7.9, 8.9, 9.6], "range": [4.0, 3.3, 2.8], "range_without_RPBE": [2.1, 1.7, 1.5]}}, "from_the_gas": {"about": "Of an ideal gas that is trapped at every collision, and then either leaves or takes this step, on 15 sites a nm².", "collisions_per_site_and_s_at_10_Pa": [7300.0, 6600.0, 6100.0], "log10_chance_per_collision": {"rev-vdW-DF2": [0.0, 0.0, 0.0], "r²SCAN+rVV10": [0.0, 0.0, 0.0], "optB88-vdW": [0.0, 0.0, 0.0], "RPBE": [-4.8, -4.6, -4.4], "range": [4.8, 4.6, 4.4], "range_without_RPBE": [0.0, 0.0, 0.0]}}}, "in_rev-vdW-DF2": {"apart": {"TiF4*": "Ti to 5 Al; F to 1 Al (×4)", "F*": "F to 2 Al"}, "along_the_path": {"before": {"eV_against_the_top_on_the_structures_mesh": -0.54, "parting_Ti1–F4_Å": 2.05, "bonded": "Ti to 5 Al; F to 1 Al (×3)"}, "top": {"eV_against_the_top_on_the_structures_mesh": 0.0, "parting_Ti1–F4_Å": 3.17, "bonded": "Ti to 5 Al; F to 1 Al (×3)"}, "after": {"eV_against_the_top_on_the_structures_mesh": -0.01, "parting_Ti1–F4_Å": 3.6, "bonded": "Ti to 5 Al; F to 1 Al (×3)"}}, "at_the_top": {"bonds_to_the_slab_Å": {"Ti1–Al(l)": [2.72, 2.75, 2.93, 2.94, 3.02], "F2–Al(l)": [1.8], "F4–Al(l)": [1.7], "F5–Al(l)": [1.82]}, "own_bonds_Å": {"Ti1–F2": 2.06, "Ti1–F3": 1.78, "Ti1–F5": 2.05}, "bader_charge_e": -1.83, "bader_charges_e": {"Ti1": 1.46, "F2": -0.87, "F3": -0.64, "F4": -0.9, "F5": -0.88}, "work_function_eV": {"the_layer_alone": 4.44, "with_it": 4.83}, "wavenumbers_cm-1": "21 78 84 93 119 120 167 183 200 304 345 394 422 541 682", "structure_Å": "Ti1 0.00 0.00 4.16; F2 1.37 -1.50 4.53; F3 0.10 1.41 5.25; F4 3.00 0.94 4.56; F5 -1.27 -1.56 4.57; Al(l) -1.93 -1.82 2.90; Al(l) 2.02 -1.83 2.88; Al(l) -2.06 1.18 2.83; Al(l) 2.37 1.30 3.02; Al(l) 0.09 -0.29 1.43"}}, "doubts": ["Some of these results are doubtful; see the notes after them."], "notes_on_the_results": {"doubts": ["On a rigid slab the saddle has no imaginary mode, so its lowest one is left out of the rates."]}, "run_times": ["a search for a fragment's layers with the learned potential PET-MAD (114 atoms): 3,559 s on 16 vCPUs (AMD EPYC).", "anneals by molecular dynamics, and relaxations with a learned potential, and not DFT (108 atoms): 106 s on one shared H100.", "relaxations with a learned potential, and not DFT (108 atoms): 1 s on one shared H100.", "rev-vdW-DF2 relaxation of a slab in our DFT code, 2 runs (108 atoms): 40 to 49 s each on 16 vCPUs (AMD EPYC).", "rev-vdW-DF2 single point on a slab in our DFT code, with a search for lower electronic states, 4 runs (108 to 113 atoms): 56 to 1,437 s each on 16 vCPUs (Intel Xeon).", "a search for a fragment's poses with the learned potential PET-MAD (113 atoms): 1,389 s on 16 vCPUs (Intel Xeon).", "a search for a step's saddles with the learned potential PET-MAD (113 atoms): 2,243 s on 16 vCPUs (Intel Xeon).", "rev-vdW-DF2 search for a saddle and its ends in our DFT code, with the learned potential PET-MAD choosing the steps (113 atoms): 960 s on 16 vCPUs (Intel Xeon).", "r²SCAN+rVV10 single point on a slab in our DFT code, with a search for lower electronic states, 2 runs (108 to 113 atoms): 217 to 229 s each on 16 vCPUs (AMD EPYC).", "optB88-vdW single point on a slab in our DFT code, with a search for lower electronic states, 2 runs (108 to 113 atoms): 52 to 81 s each on 16 vCPUs (AMD EPYC, Intel Xeon).", "RPBE single point on a slab in our DFT code, with a search for lower electronic states, 2 runs (108 to 113 atoms): 75 to 77 s each on 16 vCPUs (Intel Xeon).", "rev-vdW-DF2 force constants of an adsorbate by finite differences in our DFT code (113 atoms): 564 s on 16 vCPUs (Intel Xeon)."]}